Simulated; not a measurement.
{"material": "amorphous SiO₂/largely crystalline HfO₂ with an oxide layer of 75% Sn and 25% Al", "family": "dipole layers between amorphous silica and largely crystalline hafnia", "design": {"dopant": "Sn", "codopant": "Al", "share": 25}, "added_cations_1e14_per_cm2": {"Al": 1.81, "Sn": 5.44}, "method": "Learned potentials made this structure. NEP89 quenched the two films, and PET-MAD relaxed them, and then, with every mass set to 25 u, melted the middle of the stack at 5000 K, held it at 3200 K for 4.5 ps, cooled it to 1400 K in 9 ps and then to 100 K, and relaxed it. r²SCAN at 500 eV (PAW, Γ point, dipole correction) then relaxed it for up to 12 steps, towards 0.12 eV/Å. Atoms tagged 0 stayed where the potentials put them, and those tagged 2 moved as one body. The undoped stacks' and crystalline oxides' values were calculated beforehand in the DFT code, with the same PAW files. A threshold shift is the vacuum step of a blank, which is the same stack with a layer of HfO₂, less this stack's.", "check_against_measurements": "This method missed its check: for six elements, differences between mean shifts were 0.32 V off, where 0.25 was allowed and predicting no change gives 0.44. That supports a large change's direction, and not its size. The other quantities are unchecked. Measured with Al alone, in other stacks: +40 mV for each 10¹⁴/cm² (Suarez-Segovia et al., IEEE Electron Device Letters), and +0.12 V for 0.56 nm of its oxide (Zheng et al., IEEE Transactions on Electron Devices, 2022). No measured shift was compared for Sn.", "limits": "There is no silicon channel, gate metal or fixed charge, and the layer was put at the interface by hand. The potentials have no explicit long-range electrostatics. PET-MAD's energies favour large dipoles more than r²SCAN's do, so it probably exaggerates differences between layers. The slab's free faces can set its gap. The melt's height is fixed by an assumed volume for each oxide, which the added thickness mostly repeats.", "note": "This is one small glass. Its step scatters from glass to glass by 0.6 to 1.2 V, depending on the layer, so only the mean of many is a prediction. A state's shares are as the DFT code divides it among the atoms, and another division would give other shares.", "zero_of_the_shifts": "The blank only adds HfO₂ to HfO₂, which should shift nothing, yet its vacuum step lies 0.26 ± 0.05 V from that of the stack with no layer, for an unknown cause. So the zero of these shifts is unsure by about that much, and those from the blank were mostly more negative than the measured ones.", "threshold_shift_of_all_cells_V": {"mean": 0.015, "standard_error": 0.067, "cells": 117, "mean_from_the_stack_with_no_layer": 0.282}, "r2SCAN": {"vacuum_step_hafnia_less_silica_eV": -0.365, "slab_gap_eV": 1.909, "highest_filled_state_shares": {"O": 0.95, "Si": 0.0, "Hf": 0.05, "Sn": 0.0, "Al": 0.0}, "lowest_empty_state_shares": {"O": 0.58, "Si": 0.03, "Hf": 0.01, "Sn": 0.38, "Al": 0.0}, "threshold_shift_V": -1.128, "largest_force_left_eV_per_angstrom": 0.112, "dopants": {"Al": {"effective_coordination_number": 3.94, "oxygen_bond_angstrom": 1.765, "share_of_its_oxygens_on_Si": 0.0, "share_of_its_oxygens_on_Hf": 0.88}, "Sn": {"effective_coordination_number": 4.66, "oxygen_bond_angstrom": 2.016, "share_of_its_oxygens_on_Si": 0.41, "share_of_its_oxygens_on_Hf": 0.52}}, "Si_O_Si_bridges": 42, "oxygens_on_one_Si": 12, "O_O_bonds": 0}, "HSE06_on_that_structure": {"vacuum_step_hafnia_less_silica_eV": -0.429, "slab_gap_eV": 2.977}, "structure_from_the_learned_potentials": {"cell_angstrom": [10.5, 10.5, 29.0], "elements": "O Si Si O O Si Si O O Si O O Si O O O O O Si O O O O O O O O O Si O O Si O O O Si Si O O O Si O O O Si O O Si O O Si Si Si O Si O O O O Si O O Si Si Si O Si Si O O O O Hf Hf O Hf Hf O O O Hf Hf O O O O O O O O O O Hf O O O Hf Hf Hf O O O O O O Hf O Hf O O O O O O O O O Hf Hf Hf O O O Hf O O O Hf O O Hf Hf Hf O O Hf O O Hf O O Hf O Hf O O Sn Sn Sn O O O Sn Al O O O O Sn Al O O O Sn O O O", "tags": "10001011111010010011000010101010111011110000100001011100011010100010011012111211221212221212222112122111222112121122222121111112121121222211112211111111111111111111111", "positions_angstrom": [[0.061, 0.313, 9.67], [2.773, 7.508, 6.002], [5.548, 6.995, 6.806], [3.584, 1.217, 7.747], [2.166, 1.98, 9.727], [3.217, 6.475, 8.512], [10.08, 4.426, 10.331], [1.182, 1.326, 12.017], [3.632, 10.332, 10.011], [4.672, 9.476, 10.874], [7.498, 2.564, 9.258], [2.497, 7.604, 7.602], [2.441, 1.782, 12.967], [8.548, 8.969, 5.844], [0.393, 4.509, 6.581], [9.757, 7.014, 12.315], [6.854, 7.806, 7.318], [10.115, 5.268, 8.944], [3.551, 1.297, 9.329], [3.991, 8.428, 11.829], [9.142, 8.653, 8.414], [6.147, 5.694, 6.044], [2.276, 0.732, 5.615], [8.913, 0.657, 7.381], [10.288, 2.819, 10.216], [10.33, 0.14, 5.237], [9.927, 9.702, 12.382], [8.212, 4.478, 7.288], [9.731, 8.418, 11.477], [4.796, 1.503, 5.465], [8.609, 4.712, 10.893], [2.027, 4.667, 6.534], [3.111, 6.648, 10.089], [8.144, 8.428, 11.019], [4.882, 2.093, 9.752], [0.05, 9.358, 8.835], [5.956, 3.205, 9.316], [5.977, 10.188, 11.708], [5.75, 8.772, 9.842], [1.769, 7.248, 12.233], [6.69, 4.342, 6.745], [7.545, 0.778, 5.121], [4.416, 7.71, 5.85], [2.776, 3.269, 6.125], [7.044, 9.457, 10.555], [5.593, 3.934, 7.887], [2.401, 5.958, 5.566], [9.656, 5.201, 7.396], [9.346, 6.672, 6.785], [6.809, 1.98, 13.136], [8.824, 0.057, 5.849], [0.777, 1.545, 10.45], [0.602, 6.162, 12.484], [0.27, 8.388, 10.164], [1.202, 10.078, 5.942], [2.55, 5.073, 8.023], [4.798, 6.534, 8.166], [0.707, 5.028, 11.31], [2.978, 3.23, 12.456], [6.364, 1.635, 5.878], [5.933, 4.176, 10.635], [6.475, 1.238, 7.46], [8.142, 2.391, 14.183], [3.366, 1.736, 6.232], [7.773, 1.135, 8.443], [0.888, 9.844, 7.533], [3.242, 7.02, 11.659], [8.456, 7.984, 7.11], [6.737, 3.186, 5.633], [3.978, 5.91, 12.577], [7.688, 0.104, 9.653], [1.851, 8.677, 5.349], [4.462, 3.611, 19.457], [4.631, 2.142, 23.453], [6.733, 7.161, 19.569], [8.252, 3.455, 19.674], [1.438, 3.371, 19.375], [2.88, 0.994, 23.877], [6.328, 10.389, 16.717], [9.793, 7.337, 19.773], [2.878, 10.06, 22.35], [6.383, 10.058, 22.348], [3.285, 4.381, 15.501], [4.63, 3.395, 21.872], [2.895, 4.684, 20.269], [6.383, 8.686, 23.818], [9.881, 8.685, 23.83], [8.142, 8.647, 21.867], [3.198, 7.679, 16.509], [2.878, 6.247, 23.879], [4.562, 1.859, 18.075], [4.631, 0.671, 22.062], [9.878, 4.805, 22.354], [8.13, 5.923, 22.059], [6.382, 0.994, 23.876], [4.946, 1.874, 15.37], [8.094, 8.657, 19.819], [4.63, 7.393, 23.45], [2.652, 6.215, 17.961], [1.122, 8.647, 21.867], [8.133, 3.397, 21.87], [9.907, 4.561, 20.275], [7.747, 2.36, 15.71], [7.804, 1.807, 18.52], [1.13, 0.674, 22.061], [2.877, 4.806, 22.357], [4.629, 5.92, 22.064], [1.068, 8.537, 19.745], [4.649, 6.252, 18.617], [6.382, 3.435, 23.825], [2.737, 7.347, 19.678], [8.132, 0.674, 22.058], [9.789, 9.937, 20.173], [4.444, 9.342, 18.41], [1.129, 3.396, 21.874], [2.876, 8.686, 23.818], [6.38, 6.245, 23.877], [8.132, 2.141, 23.452], [6.38, 4.807, 22.354], [6.347, 1.943, 17.033], [4.631, 8.646, 21.867], [3.017, 2.152, 19.994], [0.897, 5.101, 18.28], [6.51, 5.905, 17.962], [8.416, 5.134, 18.33], [6.4, 4.291, 20.138], [1.79, 2.016, 17.744], [8.132, 7.393, 23.45], [3.099, 10.464, 16.57], [9.876, 3.433, 23.828], [1.491, 9.156, 16.506], [3.058, 0.546, 18.719], [1.127, 7.394, 23.451], [6.478, 7.637, 16.774], [9.877, 6.241, 23.879], [9.881, 10.055, 22.352], [9.88, 0.99, 23.879], [1.128, 5.922, 22.063], [4.784, 8.084, 19.857], [2.822, 9.81, 20.312], [5.971, 3.968, 17.616], [3.129, 2.518, 16.248], [2.88, 3.436, 23.829], [1.129, 2.14, 23.456], [1.164, 10.105, 18.451], [8.254, 3.926, 13.597], [4.706, 9.073, 16.405], [9.85, 10.1, 14.328], [2.834, 4.738, 13.675], [9.379, 1.468, 13.837], [0.978, 5.41, 13.864], [8.262, 9.172, 14.954], [5.314, 0.638, 13.762], [9.947, 5.792, 18.982], [10.127, 2.277, 19.307], [3.674, 0.739, 12.699], [3.16, 4.089, 17.939], [1.001, 7.625, 17.791], [9.755, 0.602, 18.265], [7.549, 9.101, 16.491], [8.512, 9.398, 17.965], [0.921, 8.962, 14.689], [2.137, 1.936, 14.565], [7.303, 3.759, 11.918], [6.364, 9.604, 20.275], [5.111, 9.336, 14.483], [10.354, 0.129, 16.38]]}, "structure_after_r2SCAN": {"cell_angstrom": [10.5, 10.5, 29.0], "elements": "O Si Si O O Si Si O O Si O O Si O O O O O Si O O O O O O O O O Si O O Si O O O Si Si O O O Si O O O Si O O Si O O Si Si Si O Si O O O O Si O O Si Si Si O Si Si O O O O Hf Hf O Hf Hf O O O Hf Hf O O O O O O O O O O Hf O O O Hf Hf Hf O O O O O O Hf O Hf O O O O O O O O O Hf Hf Hf O O O Hf O O O Hf O O Hf Hf Hf O O Hf O O Hf O O Hf O Hf O O Sn Sn Sn O O O Sn Al O O O O Sn Al O O O Sn O O O", "tags": "10001011111010010011000010101010111011110000100001011100011010100010011012111211221212221212222112122111222112121122222121111112121121222211112211111111111111111111111", "positions_angstrom": [[0.099, 0.317, 9.662], [2.773, 7.508, 6.002], [5.548, 6.995, 6.806], [3.584, 1.217, 7.747], [2.165, 2.037, 9.697], [3.217, 6.475, 8.512], [10.08, 4.427, 10.335], [1.275, 1.324, 11.989], [3.604, 10.354, 9.987], [4.663, 9.476, 10.796], [7.497, 2.562, 9.258], [2.497, 7.604, 7.602], [2.516, 1.82, 12.944], [8.548, 8.969, 5.844], [0.393, 4.509, 6.581], [9.738, 7.044, 12.316], [6.854, 7.806, 7.318], [10.115, 5.268, 8.944], [3.543, 1.326, 9.324], [3.992, 8.423, 11.749], [9.142, 8.653, 8.414], [6.147, 5.694, 6.044], [2.276, 0.732, 5.615], [8.913, 0.657, 7.381], [10.284, 2.816, 10.251], [10.33, 0.14, 5.237], [9.903, 9.737, 12.261], [8.212, 4.478, 7.288], [9.702, 8.412, 11.427], [4.796, 1.503, 5.465], [8.598, 4.721, 10.871], [2.027, 4.667, 6.534], [3.124, 6.596, 10.095], [8.117, 8.384, 10.958], [4.884, 2.101, 9.75], [0.05, 9.358, 8.835], [5.956, 3.215, 9.322], [5.978, 10.163, 11.636], [5.736, 8.804, 9.74], [1.756, 7.264, 12.188], [6.69, 4.342, 6.745], [7.545, 0.778, 5.121], [4.416, 7.71, 5.85], [2.776, 3.269, 6.125], [7.038, 9.434, 10.496], [5.593, 3.934, 7.887], [2.401, 5.958, 5.566], [9.656, 5.201, 7.396], [9.346, 6.672, 6.785], [6.967, 1.866, 13.022], [8.824, 0.057, 5.849], [0.802, 1.555, 10.448], [0.583, 6.198, 12.481], [0.266, 8.361, 10.134], [1.202, 10.078, 5.942], [2.55, 5.073, 8.023], [4.798, 6.534, 8.166], [0.678, 5.046, 11.33], [2.952, 3.326, 12.507], [6.364, 1.635, 5.878], [5.947, 4.173, 10.648], [6.475, 1.238, 7.46], [8.289, 2.296, 14.087], [3.366, 1.736, 6.232], [7.773, 1.135, 8.443], [0.888, 9.844, 7.533], [3.238, 7.015, 11.657], [8.456, 7.984, 7.11], [6.737, 3.186, 5.633], [3.948, 5.954, 12.655], [7.714, 0.098, 9.643], [1.851, 8.677, 5.349], [4.666, 3.073, 19.387], [4.851, 1.599, 23.252], [6.895, 6.687, 19.305], [8.451, 3.009, 19.486], [1.614, 2.944, 19.274], [3.1, 0.451, 23.676], [6.483, 10.06, 16.49], [10.013, 6.86, 19.502], [3.098, 9.516, 22.149], [6.603, 9.515, 22.147], [3.203, 4.391, 15.602], [4.851, 2.852, 21.67], [3.125, 4.174, 20.121], [6.603, 8.142, 23.617], [10.101, 8.141, 23.628], [8.362, 8.104, 21.665], [3.366, 7.373, 16.106], [3.099, 5.703, 23.677], [4.767, 1.433, 17.974], [4.851, 0.127, 21.861], [10.098, 4.261, 22.153], [8.35, 5.38, 21.857], [6.602, 0.45, 23.675], [5.063, 1.72, 15.268], [8.266, 8.152, 19.616], [4.85, 6.85, 23.249], [2.85, 5.77, 17.511], [1.343, 8.104, 21.665], [8.353, 2.854, 21.668], [10.151, 4.086, 20.052], [7.866, 2.141, 15.59], [7.992, 1.368, 18.358], [1.35, 0.131, 21.86], [3.097, 4.263, 22.155], [4.849, 5.377, 21.862], [1.291, 8.005, 19.498], [4.82, 5.975, 18.161], [6.602, 2.892, 23.623], [2.909, 6.815, 19.362], [8.353, 0.13, 21.857], [9.979, 9.439, 19.968], [4.64, 8.928, 18.134], [1.35, 2.852, 21.673], [3.096, 8.143, 23.617], [6.6, 5.702, 23.676], [8.353, 1.597, 23.25], [6.6, 4.264, 22.152], [6.527, 1.587, 16.914], [4.852, 8.102, 21.665], [3.157, 1.635, 19.861], [1.129, 4.654, 18.072], [6.689, 5.537, 17.661], [8.59, 4.69, 18.137], [6.593, 3.771, 19.989], [1.979, 1.627, 17.609], [8.352, 6.85, 23.248], [3.275, 10.139, 16.371], [10.096, 2.89, 23.627], [1.678, 8.828, 16.262], [3.255, 0.093, 18.537], [1.347, 6.851, 23.25], [6.671, 7.301, 16.454], [10.097, 5.698, 23.677], [10.101, 9.512, 22.15], [10.1, 0.446, 23.678], [1.348, 5.378, 21.861], [4.89, 7.657, 19.59], [3.111, 9.239, 20.08], [6.152, 3.582, 17.447], [3.272, 2.315, 16.222], [3.1, 2.892, 23.628], [1.35, 1.597, 23.255], [1.373, 9.644, 18.266], [8.315, 3.864, 13.574], [4.883, 8.734, 16.126], [9.992, 10.048, 14.225], [2.789, 4.799, 13.759], [9.586, 1.454, 13.763], [0.937, 5.472, 13.882], [8.413, 9.05, 14.745], [5.421, 0.536, 13.646], [10.146, 5.305, 18.738], [10.312, 1.808, 19.173], [3.793, 0.855, 12.608], [3.423, 3.662, 17.843], [1.22, 7.207, 17.464], [9.929, 0.132, 18.17], [7.72, 8.786, 16.276], [8.667, 8.978, 17.773], [1.057, 8.864, 14.445], [2.221, 1.889, 14.538], [7.349, 3.706, 11.894], [6.561, 9.116, 20.06], [5.223, 9.195, 14.225], [10.524, -0.153, 16.268]]}, "run_times": ["melt and quench of 2 cells with the learned potential PET-MAD, 64 runs (167 atoms): 3,048 to 6,376 s each on 4 vCPUs (AMD EPYC, Intel Xeon).", "r²SCAN relaxation, 128 runs (167 atoms): 121 to 1,069 s each on 16 vCPUs (AMD EPYC, Intel Xeon).", "HSE06 single point, 2 runs (167 atoms): 649 to 962 s each on 16 vCPUs (Intel Xeon)."]}